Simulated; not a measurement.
{"formula": "GdMn3V4O12", "space_group": "R-3", "property": "orbital make-up of the electronic states", "method": {"name": "r²SCAN+U (U = 1.7 eV on Mn and 1 eV on V), with Löwdin's projections of the states", "program": "our DFT code", "known_error": "In our tests on eleven compounds of Cr to Ni, VASP's U, which acts on other orbitals than our DFT code's, gave the d states 1 to 9 points more of the valence edge, in one made the lowest empty state another band's, and moved the d states' centre up by up to 0.4 eV and the anion's p down by up to 0.6 in the five where those were compared, while another choice of orbitals often changes a share by 10 to 60% of itself."}, "notes": ["Our DFT code projects the states on free atoms' orbitals, made orthogonal by Löwdin's method, and our own script averages over energy, so counts and shares are approximate.", "A shell's centre is the mean energy of the middle 80% of its filled states, over all its element's atoms, and its marks are the means around their 10% and 90% points. Its count includes its share of the bonds, so a formally empty shell has one too.", "What a shell has below the lowest energy that is counted, as in the 2s bands of N, O and F, is left out, so its count can be short.", "r²SCAN puts Gd's filled 4f states about 3 eV too high, and its empty ones too low.", "Energies are from the valence-band top, and states are counted down to −12 eV. A shell may have gaps between its marks, so its centre is a mean and needn't be a level. Weight in a distant band can pull a mark far out, and the centre too.", "The U lowers the filled states of the shell that it acts on and raises the empty ones, so these figures depend on its size.", "The shares of the highest filled and the lowest empty state are means over any states that are degenerate with them. Those within 0.3 eV can differ, since a flatter band nearby can outweigh that state.", "The rest of the states lies in shells that aren't named, such as most elements' outer s, or in no orbital, as between the atoms. Most metals' empty p shells aren't projected on, so their neighbours' counts and shares take in part of that weight.", "The d shell of Gd is wide enough to take in part of the neighbours' states, so its weight in the filled states can be too high.", "These states are calculated without spin–orbit coupling, which would split Gd 4f.", "The remaining notes are on the crystal's structure and ground state.", "The crystal's structure is within 0.1 Å of space group Im-3.", "In our tests on oxides, the gap in r²SCAN with a U missed measured ones by 0.5 eV on average, and was about as often too wide as too narrow.", "r²SCAN+U can choose the wrong magnetic order, or give one to a crystal that really has none.", "With a U, an order of the d orbitals can distort a crystal far more than it really does."], "caution": "The crystal's structure or ground state is in some doubt; see the notes after the results.", "values": {"filled_shells": {"Gd 5d": {"electrons_per_atom": 1.2, "centre_eV": -4.89, "lower_mark_eV": -6.9, "upper_mark_eV": -2.4}, "Gd 4f": {"electrons_per_atom": 7.1, "centre_eV": -5.19, "lower_mark_eV": -5.5, "upper_mark_eV": -4.9}, "Mn 3d": {"electrons_per_atom": 5.0, "centre_eV": -4.78, "lower_mark_eV": -6.8, "upper_mark_eV": -2.6}, "V 3d": {"electrons_per_atom": 3.1, "centre_eV": -2.93, "lower_mark_eV": -6.6, "upper_mark_eV": -0.2}, "O 2p": {"electrons_per_atom": 5.0, "centre_eV": -4.71, "lower_mark_eV": -6.7, "upper_mark_eV": -2.8}}, "shares_within_0.3_eV_of_the_valence_band_top_percent": {"V 3d": 74, "O 2p": 21, "Gd 5d": 1, "Mn 3d": 1, "the rest": 3}, "shares_within_0.3_eV_of_the_conduction_band_bottom_percent": {"V 3d": 40, "O 2p": 32, "Mn 3d": 23, "Gd 5d": 1, "the rest": 4}, "shares_of_the_highest_filled_state_percent": {"V 3d": 70, "O 2p": 27, "the rest": 3}, "shares_of_the_lowest_empty_state_percent": {"V 3d": 36, "O 2p": 33, "Mn 3d": 27, "Gd 5d": 1, "the rest": 3}, "other_spins_edge_below_the_valence_band_top_eV": 2.5, "other_spins_edge_above_the_conduction_band_bottom_eV": 0.87, "top_and_bottom_have_opposite_spins": false}, "structure": {"cell": {"a": 10.535, "c": 6.441}, "sites": [["Gd", "3a", 0, 0, 0], ["Mn", "9e", 0.5, 0, 0], ["V", "3b", 0, 0, 0.5], ["V", "9d", 0.5, 0, 0.5], ["O", "18f", 0.0158, 0.1588, 0.6824], ["O", "18f", 0.0442, 0.2627, 0.0828]], "relaxed_in": "r²SCAN+U (U = 1.7 eV on Mn and 1 eV on V)", "starting_structure": "a calculated one from the Open Quantum Materials Database"}, "ground_state": {"method": "r²SCAN+U", "program": "our DFT code", "energy_above_hull_meV_per_atom": 40, "magnetic_order": "ferromagnetic"}, "notes_on_the_results": {"notes": ["The remaining notes are on the crystal's structure and ground state.", "The crystal's relaxation began in space group Im-3 with 20 atoms in the primitive cell, and didn't keep that symmetry.", "The electrons with a U may settle in several states, and this is the lowest that a search found in this cell."]}, "run_times": {"this_property": ["Our DFT code, r²SCAN+U single point with density of states (20 atoms, 6×6×6 k-mesh, 11×11×11 k-mesh for the density of states, spin-polarised): 1.9 min on 16 vCPUs (AMD EPYC)."]}}